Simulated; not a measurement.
{"formula": "CaMg4Au", "space_group": "Pmma", "property": "surface energy and work function", "of": {"face": "(1 0 0)", "termination": "half a plane of Mg, with Mg at 0.56 Å and CaMgAu at 2.21 Å beneath it as cut"}, "method": {"name": "r²SCAN on a slab", "program": "dft", "known_error": "In our r²SCAN tests, work functions were 0.2 eV too low on average and up to 0.7 (37 faces of 16 crystals), and five elements' mean surface energies within 21% of measurement; compounds' are untested."}, "notes": ["The surface stress is rough: in our test on one face of a metal, it went from 0.8 to 1.9 N/m with the mesh and the thickness.", "The cut leaves half of one plane on each side, and a face that ends in a whole plane can have very different values.", "The cut breaks 21.4 Mg–Mg (3.10 to 3.38 Å), 15.3 Ca–Mg (3.58 to 3.78 Å) and 3.1 Mg–Au (2.69 Å) bonds per nm², for the two new faces together.", "The slab is bare and stoichiometric. A learned potential (PET-OMat) chose its cut and starting positions, from which r²SCAN relaxed it. A reconstruction may have been missed, and no other thickness was tried.", "The values leave out spin–orbit coupling."], "values": {"surface_energy_J_per_m2": 0.86, "work_function_eV": 3.29, "tensile_surface_stress_averaged_over_directions_N_per_m": 0.4, "outer_atoms_move_out_from_slab_middle_A": {"Mg": -0.12}}, "structure": {"cell": {"a": 8.827, "b": 4.288, "c": 7.635}, "sites": [["Ca", "2e", 0.25, 0, 0.4021], ["Mg", "2a", 0, 0, 0], ["Mg", "2f", 0.25, 0.5, 0.0477], ["Mg", "4j", 0.0636, 0.5, 0.6984], ["Au", "2e", 0.25, 0, 0.7986]], "relaxed_in": "r²SCAN", "starting_structure": "a calculated one from the Alexandria database", "slab": {"atoms": 48, "thickness_A": 17.7, "surface_cell": {"a": 4.29, "b": 15.27, "gamma": 90.0}}}, "ground_state": {"method": "r²SCAN", "program": "dft", "energy_above_hull_meV_per_atom": 14, "magnetic_order": "none"}, "notes_on_the_results": {"notes": ["Another cut of this face gives 0.86 J/m², as the mean of its two sides.", "Another cut of this face gives 0.89 J/m², as the mean of its two sides."]}, "run_times": {"this_property": ["The learned potential PET-OMat, first guess at the structure, which DFT may not use (12 atoms): 8 s on 4 vCPUs (AMD EPYC).", "The learned potential PET-OMat, screening and relaxations of candidate slabs, 3 runs (at most 112 atoms): from 44 s (1 face) to 4.6 min (13 faces) on 16 vCPUs, summing to 6.1 min.", "r²SCAN relaxation in a fixed cell, 6 runs (cell with vacuum, 4 steps): from 22 s (24 atoms, 45 k-points) to 79 s (48 atoms, 18 k-points) on 16 vCPUs, summing to 3.7 min.", "r²SCAN single point, 11 runs: from 12 s (12 atoms, 819 k-points) to 73 s (48 atoms, 52 k-points, cell with vacuum) on 16 vCPUs, summing to 6.3 min.", "Together these used 4.3 vCPU-hours.", "These runs were for 6 cuts of its faces together."]}}